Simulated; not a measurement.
{"title": "A matched pair for the selective deposition of HfO₂: Hf(OtBu)₄, with hexyne as the inhibitor, on Cu(111) and on Si₃N₄", "precursor": "Hf(OtBu)₄ [tetrakis(tert-butoxo)hafnium]", "inhibitor": "hexyne [3-hexyne]", "co-reactant": "H₂O [water]", "series": ["Selective deposition: Hf(OtBu)₄ [tetrakis(tert-butoxo)hafnium], after each inhibitor, on two surfaces. The first is bare Cu(111), and the second is amorphous Si₃N₄ with 4.3 NH₂ and 4.3 NH per nm²"], "method": "Plane-wave PAW DFT, on periodic slabs. Learned potentials quenched any glass and proposed the poses and paths, and r²SCAN+rVV10 refined the lowest, so it gives the structures, bond lengths and charges. The other functionals' energies are single points on those structures, with hybrids only where the slab has a gap. A lower pose or path may exist, and only a few sorts of first reaction were searched. On a layer those were up to three sorts at what is left of the surface, and one attack on the inhibitor.", "known_errors": "Such calculations failed our test of whether they predict a measured selectivity. A kinetic rule, which we fixed beforehand, turned their energies into a call of growth on one surface, on the other, or with no selectivity. It was right for 22 of 50 published cases (44%), where always saying “no selectivity” is right for 25. Of the 25 selective cases it got 6 and had 3 backwards, and it called 9 of the other 25 selective. Where all the functionals agreed it was right for 19 of 38. On 24 further cases it got 11, as does that same guess. This tests the slabs, the energies and that rule together, and says nothing of any one energy's accuracy. The simpler comparisons of rates that are given here weren't tested themselves, and neither they nor the methods' agreement should be read as a forecast of whether or where a film grows. Each surface is one small, ideal patch, which is taken to stay as it is. A rate is that of the most reactive site that was found, however scarce, so a face with few such sites can seem as reactive as one with many. Steps, grain boundaries, dirt, later reactions, the precursor's decomposition in the gas and the growth of nuclei are left out, so a ratio of first steps' rates isn't a film's selectivity. This method's transition states missed our check against measurements: r²SCAN+rVV10 put 18 of 19, mostly of small molecules on silicon and metals, lower against the gas than experiments do, and was off by 0.38 eV on average (76% of their mean size, or 3.7 decades in a rate at 250 °C), and rev-vdW-DF2 by 0.30 eV (59%). A second check judged r²SCAN+rVV10's mean errors by pass marks that we fixed beforehand. Its measurements are mostly of small molecules, and its desorptions mostly of weakly bound ones, near 200 K. The 55 free-energy barriers to desorption from metals were 22% off, mostly too high, which passes, but is no better than guessing one value for all (rev-vdW-DF2 was 30% off, mostly too low, and misses). Without Au and Ag r²SCAN+rVV10's error is 32%, which would miss. The 31 on bare oxides and graphite were 18% off, which passes (rev-vdW-DF2 was 29% off, and misses). The 20 prefactors of desorption were 1.5 decades off, mostly too high, which only just passes, but is no better than guessing one value for all. The 16 free-energy barriers to a first reaction on metals were 26% off, mostly too low, which misses (rev-vdW-DF2 was 26% off, mostly too low, and misses). The 14 free-energy barriers to a layer's decomposition on metals were 51% off, mostly too high, which misses, and is no better than guessing one value for all (rev-vdW-DF2 was 50% off, and misses). The worst was four times too high, in a perfect layer that left its fragments no free site, and 3 more layers gave no value. The 10 chances that a precursor reacts at a collision were 4.2 decades off, too high in 8, which misses, and is no better than guessing one value for all (rev-vdW-DF2 was 4.0 decades off, too high in 8, and misses). About half of those references are our estimates from the dose that saturates a face, whereas the calculation is for its best site. The 12 chances that H₂ or CH₄ reacts at a collision with a metal were 1.6 decades off, too high in 12, which passes (rev-vdW-DF2 was 1.0 decades off, too high in 10, and passes). The 43 full layers' densities were 27% off, which misses. On metals the outcome was right for 42 of 43 molecules that react on heating, and 18 of 27 that leave whole, which misses. Another 5 of its slowest cases hadn't ended. No rate was checked for a precursor of Mo, Ru or Hf, on a native oxide, or for any precursor on a layer. The Si₃N₄ slab isn't in its lowest form. The values here count from the slab as it was prepared, unless they say otherwise.", "definitions": "Energies are electronic ones, in eV, with no zero-point term. A binding energy, a top and a reaction energy count from the surface and the molecule apart, and are negative where they lie lower. A reaction's top is its highest saddle, or what stands in for one, and its products may lie higher still. Its barrier is that top above the whole molecule's bound state, as it's given. No barrier was searched between that state and the gas or a path's start, so the desorption barrier is taken as the binding's size. A reaction's values are those of the site where its path was followed, and its product may lie lower at another. A table of the fastest reaction's rates takes each method's own fastest at each temperature. But on a layer each reaction's way in from the gas was followed too, and gives the top where it's the harder step. A layer's loss counts from the intact layer, with any co-reactant apart. It's that of one of the better-held molecules, so a weaker one may go sooner, and the last ones later. A method that has no value for it is given r²SCAN+rVV10's in the fates. Those and the uptakes are a freshly dosed layer's, before any co-reactant. A star marks what is bound to the surface, and ·H a molecule or ligand that has taken up a hydrogen.", "rates": {"about": "Rates are by transition-state theory, from each named method's energies on r²SCAN+rVV10's structures, with a value for each temperature. The spread is the range of the methods' logarithms. rev-vdW-DF2 and optB88-vdW are close kin, so their agreement shows little. Gases are ideal, with their translation, rigid rotation, symmetry number and spin. Calculated vibrations are r²SCAN+rVV10's harmonic ones, of the whole molecule and of the surface's light atoms that it engages. A small imaginary one counts as real, and any under 50 cm⁻¹ is raised to that. Estimated vibrations come from a rule of ours, which turns a gas's rigid motions into soft vibrations and is fitted to calculated ones, so their prefactors are only typical ones. On 919 calculated states, most of them outside that fit, it misses the free energy's thermal part by 12% on average (about 13-fold in a rate at 280 °C), and by far more with bulky ligands, so it's shifted to match a like calculated state where there is one. For a bulky precursor that is bonded or reacting on an insulator's layer, that shift instead comes from fits of ours to how tightly its structure is held, made on about 4,000 calculated states. With each face left out in turn, they miss those states' thermal part by 5% on average (about threefold in a rate at 250 °C). They're less sure in the most crowded states, and at a top that is no saddle. On a conductor's layer the same fits are used, and are less sure, since they were made on insulators. They're corrected there by half of their mean miss on the clean face, for that precursor or else for others. Every site is taken to cover 0.2 nm², to match the calculated one, to ignore its neighbours and to trap each molecule that strikes it while it's empty. Desorption follows from that by detailed balance. “At once” marks a constant over kT/h, about 10¹³ s⁻¹, where this theory fails and no spread is given. A reaction's rate is how fast an unreacted site is converted for good, if that were its only reaction. A product can fall back until its by-product leaves, or until a further step uses it up, which is assumed to take a second. Only the time that a site spends unreacted is counted, so a rate can exceed that step's. A layer's group that leaves as a molecule counts as lost only once it's in the gas. An H atom that splits off an arriving molecule on a metal is assumed not to return. The rate includes the wait for a molecule, so it can't exceed the collisions, and methods that all reach that limit may still differ on the barrier. Tunnelling, other conformers and a weakly bound molecule's free gliding are left out, so the spread isn't the whole error. These are single steps on an ideal face, and not rates of growth.", "celsius": [150, 250, 350], "pressures_Pa": {"precursor": 10, "inhibitor": 100, "co-reactant": 100}}, "surfaces": {"Cu(111)": {"is": "bare Cu(111)", "work_function_eV": {"r²SCAN+rVV10": 4.94}}, "Si₃N₄": {"is": "amorphous Si₃N₄ with 4.3 NH₂ and 4.3 NH per nm²", "note": "This is one patch of 1.2 nm² of one glass, whose sites differ from each other and from other patches'. Its top has tetrahedra that share an edge, which may be unusually reactive.", "slab's_band_edges_from_the_vacuum_eV": {"r²SCAN+rVV10": {"highest_filled": -4.53, "lowest_empty": -0.76}, "HSE06-D3(BJ)": {"highest_filled": -5.15, "lowest_empty": -0.75}}}}, "precursor_on_the_clean_surfaces": {"Cu(111)": {"cell": "1.48 nm², 108 atoms before the gas, 3×3 k-points and 540 eV", "whole_molecule": {"held_by": "4 bonds between its Hf and the face's Cu and 2 bonds between its O and the face's Cu", "shortest_distances_Å": {"its Hf to the face's Cu": 2.94, "its O to the face's Cu": 2.05}, "its_most_stretched_bond": "Hf–O, by 10%", "bader_charge_of_the_bound_molecule_e": -0.1, "binding_energy_eV": {"r²SCAN+rVV10": -1.62, "rev-vdW-DF2": -0.87, "optB88-vdW": -1.29, "spread": "0.75 eV (46%)"}, "vibrations": "calculated", "desorption": {"log10_prefactor_per_second_at_250_C": 22.0, "log10_rate_constant_per_second": {"r²SCAN+rVV10": [2.8, 6.5, 8.9], "rev-vdW-DF2": [11.7, "at once", "at once"], "optB88-vdW": [6.7, 9.7, 11.6], "spread": [8.9, null, null]}}}, "fastest_reaction_by_r²SCAN+rVV10_at_250_C": {"equation": "Hf(OtBu)₄ → Hf(OtBu)₃* + OtBu*", "doubts": ["Some of these results are doubtful; see the notes after them."], "sort": "scission of its Hf–OtBu bond", "lengths_at_its_top_Å": {"Hf–O, parting": 3.09}, "bader_charge_of_the_gas's_atoms_at_its_end_e": -0.12, "barrier_eV": {"r²SCAN+rVV10": 0.59, "rev-vdW-DF2": 0.52, "optB88-vdW": 0.53, "spread": "0.07 eV (12%)"}, "top_eV": {"r²SCAN+rVV10": -1.03, "rev-vdW-DF2": -0.35, "optB88-vdW": -0.76, "spread": "0.68 eV (66%)"}, "reaction_energy_eV": {"r²SCAN+rVV10": -1.97, "rev-vdW-DF2": -1.26, "optB88-vdW": -1.66, "spread": "0.71 eV (36%)"}, "vibrations": "calculated", "log10_prefactor_per_second_at_250_C": 13.8, "notes_on_the_results": {"doubts": ["By r²SCAN+rVV10 at 250 °C its product mostly falls back, so its rate rests on the assumed further step, and would be higher if that is quicker, as when its parts move apart on the metal or one of them desorbs.", "On its path the molecule comes near its periodic image, so the values include that contact.", "Its reaction energy is that of a lower form of the product, to which no way was calculated."]}}, "log10_rate_of_the_fastest_reaction_per_site_per_second": {"r²SCAN+rVV10": [4.1, 3.0, 0.1], "rev-vdW-DF2": [-1.0, -3.8, -5.7], "optB88-vdW": [3.6, 0.0, -2.5], "spread": [5.1, 6.8, 5.8]}, "other_reactions": [{"equation": "Hf(OtBu)₄ → C₁₆H₃₅HfO₄* + H*, by C–H scission", "doubts": ["Some of these results are doubtful; see the notes after them."], "r²SCAN+rVV10": {"top_eV": -0.35, "reaction_energy_eV": -1.03}, "notes_on_the_results": {"doubts": ["Its reaction energy is that of a lower form of the product, to which no way was calculated."]}}]}, "Si₃N₄": {"cell": "2.33 nm², 210 atoms before the gas, 1×1 k-points and 540 eV", "whole_molecule": {"held_by": "2 bonds between its Hf and the face's N and 1 hydrogen bond between its O and the face's H", "shortest_distances_Å": {"its Hf to the face's N": 2.39, "its O to the face's H": 1.94}, "its_most_stretched_bond": "Hf–O, by 8%", "bader_charge_of_the_bound_molecule_e": -0.11, "binding_energy_eV": {"r²SCAN+rVV10": -1.5, "rev-vdW-DF2": -1.13, "optB88-vdW": -1.64, "HSE06-D3(BJ)": -1.54, "ωB97M-V": -1.7, "spread": "0.57 eV (38%)"}, "vibrations": "calculated", "desorption": {"log10_prefactor_per_second_at_250_C": 24.1, "log10_rate_constant_per_second": {"r²SCAN+rVV10": [7.4, 10.6, 12.7], "rev-vdW-DF2": [11.8, "at once", "at once"], "optB88-vdW": [5.6, 9.2, 11.6], "HSE06-D3(BJ)": [6.9, 10.2, 12.4], "ωB97M-V": [5.0, 8.6, 11.1], "spread": [6.8, null, null]}}}, "fastest_reaction_by_r²SCAN+rVV10_at_250_C": {"equation": "N–H* + Hf(OtBu)₄ → N–Hf(OtBu)₃* + tBuOH", "sort": "exchange of its OtBu with the face's N–H", "lengths_at_its_top_Å": {"N–H, parting": 1.28, "H–O, forming": 1.25, "Hf–N, forming": 2.27}, "barrier_eV": {"r²SCAN+rVV10": 0.52, "rev-vdW-DF2": 0.48, "optB88-vdW": 0.52, "HSE06-D3(BJ)": 0.53, "ωB97M-V": 0.63, "spread": "0.15 eV (29%)"}, "top_eV": {"r²SCAN+rVV10": -0.98, "rev-vdW-DF2": -0.64, "optB88-vdW": -1.12, "HSE06-D3(BJ)": -1.01, "ωB97M-V": -1.07, "spread": "0.48 eV (49%)"}, "reaction_energy_with_the_by_product_in_the_gas_eV": {"r²SCAN+rVV10": -0.61, "rev-vdW-DF2": -0.39, "optB88-vdW": -0.69, "HSE06-D3(BJ)": -0.77, "ωB97M-V": -0.72, "spread": "0.38 eV (62%)"}, "desorption_barrier_of_the_by_product_eV": {"r²SCAN+rVV10": 0.7, "rev-vdW-DF2": 0.57, "optB88-vdW": 0.77, "HSE06-D3(BJ)": 0.62, "ωB97M-V": 0.8, "spread": "0.23 eV (33%)"}, "vibrations": "calculated", "log10_prefactor_per_second_at_250_C": 13.2}, "log10_rate_of_the_fastest_reaction_per_site_per_second": {"r²SCAN+rVV10": [4.0, 2.7, 1.1], "rev-vdW-DF2": [1.0, -0.6, -1.6], "optB88-vdW": [4.1, 3.7, 2.2], "HSE06-D3(BJ)": [4.1, 3.0, 1.4], "ωB97M-V": [4.1, 3.5, 1.9], "spread": [3.1, 4.3, 3.8]}}}, "inhibitor_on_the_clean_surfaces": {"Cu(111)": {"cell": "0.88 nm², 64 atoms before the gas, 4×4 k-points and 510 eV", "whole_molecule": {"held_by": "6 bonds between its C and the face's Cu", "shortest_distances_Å": {"its C to the face's Cu": 2.06}, "its_most_stretched_bond": "C–C, by 14%", "bader_charge_of_the_bound_molecule_e": -0.64, "binding_energy_eV": {"r²SCAN+rVV10": -1.9, "rev-vdW-DF2": -1.41, "optB88-vdW": -1.36, "spread": "0.54 eV (28%)"}, "vibrations": "calculated", "desorption": {"log10_prefactor_per_second_at_250_C": 18.7, "log10_rate_constant_per_second": {"r²SCAN+rVV10": [-3.5, 0.7, 3.6], "rev-vdW-DF2": [2.3, 5.4, 7.5], "optB88-vdW": [3.0, 6.0, 8.0], "spread": [6.5, 5.3, 4.4]}}}, "fastest_reaction_by_r²SCAN+rVV10_at_250_C": {"equation": "hexyne → C₆H₉* + H*, by C–H scission", "doubts": ["Some of these results are doubtful; see the notes after them."], "sort": "scission of one of its C–H bonds", "lengths_at_its_top_Å": {"C–H, parting": 1.68}, "bader_charge_of_the_gas's_atoms_at_its_end_e": -0.85, "barrier_eV": {"r²SCAN+rVV10": 1.2, "rev-vdW-DF2": 1.21, "optB88-vdW": 1.3, "spread": "0.10 eV (8%)"}, "top_eV": {"r²SCAN+rVV10": -0.71, "rev-vdW-DF2": -0.2, "optB88-vdW": -0.06, "spread": "0.65 eV (92%)"}, "reaction_energy_eV": {"r²SCAN+rVV10": -1.31, "rev-vdW-DF2": -0.74, "optB88-vdW": -0.63, "spread": "0.68 eV (52%)"}, "vibrations": "calculated", "log10_prefactor_per_second_at_250_C": 13.7, "notes_on_the_results": {"doubts": ["By r²SCAN+rVV10 at 250 °C its H could return within a second, so its rate holds only if that H is carried off.", "Its reaction energy is that of a lower form of the product, to which no way was calculated."]}}, "log10_rate_of_the_fastest_reaction_per_site_per_second": {"r²SCAN+rVV10": [1.2, 3.6, 5.0], "rev-vdW-DF2": [1.0, 3.1, 2.9], "optB88-vdW": [0.0, 1.9, 1.7], "spread": [1.2, 1.7, 3.3]}}, "Si₃N₄": {"cell": "1.16 nm², 105 atoms before the gas, 1×1 k-points and 510 eV", "whole_molecule": {"held_by": "no bond or hydrogen bond, going by distances", "shortest_distances_Å": {"its C to the face's H": 2.4}, "bader_charge_of_the_bound_molecule_e": 0.0, "binding_energy_eV": {"r²SCAN+rVV10": -0.74, "rev-vdW-DF2": -0.69, "optB88-vdW": -0.89, "HSE06-D3(BJ)": -0.83, "ωB97M-V": -0.82, "spread": "0.20 eV (27%)"}, "vibrations": "calculated", "desorption": {"log10_prefactor_per_second_at_250_C": 16.9, "log10_rate_constant_per_second": {"r²SCAN+rVV10": [9.3, 10.7, 11.7], "rev-vdW-DF2": [9.9, 11.2, 12.1], "optB88-vdW": [7.5, 9.3, 10.5], "HSE06-D3(BJ)": [8.3, 9.9, 11.0], "ωB97M-V": [8.4, 10.0, 11.1], "spread": [2.4, 1.9, 1.6]}}}, "fastest_reaction_by_r²SCAN+rVV10_at_250_C": {"equation": "N–H* + hexyne → N–(hexyne·H)*", "doubts": ["Some of these results are doubtful; see the notes after them."], "sort": "addition of the face's N–H across its C≡C bond", "lengths_at_its_top_Å": {"N–H, parting": 1.05, "H–C, forming": 1.93, "C–N, forming": 1.87}, "bader_charge_of_the_gas's_atoms_at_its_end_e": 0.39, "barrier_eV": {"r²SCAN+rVV10": 1.89, "rev-vdW-DF2": 1.79, "optB88-vdW": 1.88, "HSE06-D3(BJ)": 1.98, "ωB97M-V": 2.16, "spread": "0.37 eV (20%)"}, "top_eV": {"r²SCAN+rVV10": 1.15, "rev-vdW-DF2": 1.1, "optB88-vdW": 0.99, "HSE06-D3(BJ)": 1.15, "ωB97M-V": 1.34, "spread": "0.35 eV (30%)"}, "reaction_energy_eV": {"r²SCAN+rVV10": -1.73, "rev-vdW-DF2": -1.67, "optB88-vdW": -1.76, "HSE06-D3(BJ)": -1.84, "ωB97M-V": -1.67, "spread": "0.17 eV (10%)"}, "vibrations": "calculated", "log10_prefactor_per_second_at_250_C": 11.1, "notes_on_the_results": {"doubts": ["Its reaction energy is that of a lower form of the product, to which no way was calculated."]}}, "log10_rate_of_the_fastest_reaction_per_site_per_second": {"r²SCAN+rVV10": [-15.0, -12.3, -10.4], "rev-vdW-DF2": [-14.4, -11.8, -10.0], "optB88-vdW": [-13.1, -10.7, -9.0], "HSE06-D3(BJ)": [-15.0, -12.3, -10.4], "ωB97M-V": [-17.3, -14.0, -11.8], "spread": [4.2, 3.3, 2.8]}, "other_reactions": [{"equation": "hexyne → C₆H₁₀*, with new covalent bonds", "doubts": ["Some of these results are doubtful; see the notes after them."], "r²SCAN+rVV10": {"top_eV": 1.26, "reaction_energy_eV": -1.77}, "notes_on_the_results": {"doubts": ["Bonds changed as its surface was relaxed, so that may differ from its description.", "Its reaction energy is that of a lower form of the product, to which no way was calculated."]}}]}}, "inhibitor_layers": {"Cu(111)": {"form": "a layer of C₆H₉ from hexyne, held by C–Cu bonds (hexyne → C₆H₉* + ½ H₂)", "molecules_in_the_cell": 4, "molecules_per_nm2": 2.7, "height_Å": 4.5, "bonds_to_the_face": {"C–Cu": {"for_each_molecule": 7.0, "mean_Å": 2.12}}, "share_of_the_face_hidden_from_above": 0.88, "widest_opening_from_above_Å": 2.2, "widest_opening_with_one_missing_Å": 3.4, "energy_of_adding_the_first_eV": {"r²SCAN+rVV10": -0.95, "rev-vdW-DF2": -0.55, "optB88-vdW": -0.5, "spread": "0.45 eV (47%)"}, "loss_by_H₂O": {"equation": "C₆H₉* + H₂O → hexyne + OH*", "doubts": ["Some of these results are doubtful; see the notes after them."], "top_eV": {"r²SCAN+rVV10": 0.21, "rev-vdW-DF2": 0.33, "optB88-vdW": 0.29, "spread": "0.12 eV (57%)"}, "reaction_energy_with_the_by_product_in_the_gas_eV": {"r²SCAN+rVV10": 0.67, "rev-vdW-DF2": 0.56, "optB88-vdW": 0.51, "spread": "0.16 eV (24%)"}, "vibrations": "calculated", "log10_rate_per_molecule_per_second": {"r²SCAN+rVV10": [-1.1, -0.1, 0.2], "rev-vdW-DF2": [-1.7, -1.1, -0.7], "optB88-vdW": [-1.3, -0.7, -0.4], "spread": [0.6, 1.0, 0.9]}, "notes_on_the_results": {"doubts": ["A stretch of its way has no located saddle, and a higher one may lie there.", "The layer is crowded, in that its weakest molecule gains 0.4 eV less than a lone one in r²SCAN+rVV10. Any one molecule's loss can relieve that, so a fast loss may only thin the layer."]}}}, "Si₃N₄": {"no_layer": "No layer was built, since by r²SCAN+rVV10 the whole molecule leaves within a second even at 100 °C, and no reaction that was found would leave a lasting product within an hour at 1 kPa and up to 400 °C."}}, "precursor_on_a_full_layer": {"Cu(111)": {"note": "These take the layer as given, though r²SCAN+rVV10 doesn't show it to stay at 150 °C.", "cell": "1.48 nm², with 168 atoms in the slab and its layer, 2×2 k-points and a cutoff of 540 eV", "doubts": ["Some of these results are doubtful; see the notes after them."], "not_searched": ["No attack on the inhibitor was searched, since none of the usual sorts suits it and this precursor."], "whole_molecule": {"held_by": "no bond or hydrogen bond, going by distances", "shortest_distances_Å": {"its O to an inhibitor's H": 2.55}, "height_of_its_Hf_above_the_undisturbed_layer's_highest_heavy_atom_Å": 2.8, "bader_charge_of_the_bound_molecule_e": 0.0, "binding_energy_eV": {"r²SCAN+rVV10": -1.05, "rev-vdW-DF2": -0.9, "optB88-vdW": -1.38, "spread": "0.48 eV (46%)"}, "vibrations": "estimated", "desorption": {"log10_prefactor_per_second_at_250_C": 20.8, "log10_rate_constant_per_second": {"r²SCAN+rVV10": [9.6, 11.8, "at once"], "rev-vdW-DF2": [11.5, "at once", "at once"], "optB88-vdW": [5.7, 8.6, 10.6], "spread": [5.8, null, null]}}}, "fastest_reaction_by_r²SCAN+rVV10_at_250_C": {"equation": "Hf(OtBu)₄ → C₁₆H₃₅HfO₄* + H*, by C–H scission", "doubts": ["Some of these results are doubtful; see the notes after them."], "sort": "scission of one of its C–H bonds", "lengths_at_its_top_Å": {"C–H, parting": 1.89}, "barrier_eV": {"r²SCAN+rVV10": 2.58, "rev-vdW-DF2": 2.68, "optB88-vdW": 2.68, "spread": "0.10 eV (4%)"}, "top_eV": {"r²SCAN+rVV10": 1.53, "rev-vdW-DF2": 1.78, "optB88-vdW": 1.3, "spread": "0.48 eV (31%)"}, "reaction_energy_eV": {"r²SCAN+rVV10": 0.57, "rev-vdW-DF2": 0.89, "optB88-vdW": 0.41, "spread": "0.48 eV (84%)"}, "vibrations": "estimated", "log10_prefactor_per_second_at_250_C": 11.8, "notes_on_the_results": {"doubts": ["By r²SCAN+rVV10 at 250 °C its H could return within a second, so its rate holds only if that H is carried off.", "The search moved inhibitors by up to 1.7 Å across the face, and the energies include that. No barrier to those moves was calculated, so the layer may block more than this shows."]}}, "log10_rate_of_the_fastest_reaction_per_site_per_second": {"r²SCAN+rVV10": [-22.2, -19.0, -16.8], "rev-vdW-DF2": [-25.3, -21.5, -18.8], "optB88-vdW": [-19.5, -16.8, -14.9], "spread": [5.8, 4.7, 3.9]}, "other_reactions": [{"equation": "Hf(OtBu)₄ → Hf(OtBu)₃* + OtBu*", "doubts": ["Its way in between the inhibitors wasn't followed all the way from the gas, and may have a higher point.", "Some of these results are doubtful; see the notes after them."], "r²SCAN+rVV10": {"top_eV": 2.79, "reaction_energy_eV": 2.72}, "notes_on_the_results": {"doubts": ["At 250 °C its product mostly falls back.", "Its saddle wasn't followed down to the reactants and the products."]}}], "notes_on_the_results": {"doubts": ["The search moved inhibitors by up to 2.0 Å across the face, and the energies include that. No barrier to those moves was calculated, so the layer may block more than this shows."]}}}, "precursor_on_a_layer_with_one_molecule_missing": {"Cu(111)": {"note": "These take the layer as given, though r²SCAN+rVV10 doesn't show it to stay at 150 °C.", "cell": "1.48 nm², with 153 atoms in the slab and its layer, 2×2 k-points and a cutoff of 540 eV", "not_searched": ["No attack on the inhibitor was searched, since none of the usual sorts suits it and this precursor."], "whole_molecule": {"held_by": "no bond or hydrogen bond, going by distances", "shortest_distances_Å": {"its H to the face's Cu": 2.77}, "height_of_its_Hf_above_the_undisturbed_layer's_highest_heavy_atom_Å": 2.8, "bader_charge_of_the_bound_molecule_e": -0.02, "binding_energy_eV": {"r²SCAN+rVV10": -1.05, "rev-vdW-DF2": -0.87, "optB88-vdW": -1.37, "spread": "0.50 eV (48%)"}, "vibrations": "estimated", "desorption": {"log10_prefactor_per_second_at_250_C": 20.8, "log10_rate_constant_per_second": {"r²SCAN+rVV10": [9.7, 11.8, "at once"], "rev-vdW-DF2": [11.8, "at once", "at once"], "optB88-vdW": [5.9, 8.7, 10.7], "spread": [5.9, null, null]}}}, "fastest_reaction_by_r²SCAN+rVV10_at_250_C": {"equation": "Hf(OtBu)₄ → C₁₆H₃₅HfO₄* + H*, by C–H scission", "doubts": ["Some of these results are doubtful; see the notes after them."], "sort": "scission of one of its C–H bonds", "lengths_at_its_top_Å": {"C–H, parting": 1.75}, "barrier_eV": {"r²SCAN+rVV10": 1.8, "rev-vdW-DF2": 1.93, "optB88-vdW": 2.04, "spread": "0.24 eV (13%)"}, "top_eV": {"r²SCAN+rVV10": 0.76, "rev-vdW-DF2": 1.06, "optB88-vdW": 0.67, "spread": "0.39 eV (51%)"}, "reaction_energy_eV": {"r²SCAN+rVV10": -0.26, "rev-vdW-DF2": 0.22, "optB88-vdW": -0.18, "spread": "0.48 eV (185%)"}, "vibrations": "estimated", "log10_prefactor_per_second_at_250_C": 12.0, "notes_on_the_results": {"doubts": ["By r²SCAN+rVV10 at 250 °C its H could return within a second, so its rate holds only if that H is carried off.", "The search moved inhibitors by up to 2.4 Å across the face, and the energies include that. No barrier to those moves was calculated, so the layer may block more than this shows."]}}, "log10_rate_of_the_fastest_reaction_per_site_per_second": {"r²SCAN+rVV10": [-12.9, -11.4, -10.4], "rev-vdW-DF2": [-16.5, -14.4, -12.8], "optB88-vdW": [-11.9, -10.6, -9.7], "spread": [4.6, 3.8, 3.1]}, "other_reactions": [{"equation": "Hf(OtBu)₄ → Hf(OtBu)₃* + OtBu*", "doubts": ["Some of these results are doubtful; see the notes after them."], "r²SCAN+rVV10": {"top_eV": 1.33, "reaction_energy_eV": -0.1}, "notes_on_the_results": {"doubts": ["The search moved inhibitors by up to 2.2 Å across the face, and the energies include that. No barrier to those moves was calculated, so the layer may block more than this shows."]}}]}}, "comparison": {"about": "These are calculated steps on ideal slabs, and no forecast of whether or where a film grows, even where the methods agree. A rule that we built on such steps called 22 of 50 published cases of selective deposition rightly (44%), where always saying “no selectivity” gets 25. What follows comes from the same states as the rates above. The precursor's uptake is how often an empty site gains it for at least a second. Where the bound molecule stays that long, every collision is assumed to count, less any that a calculated saddle before that state turns back. Otherwise it's the collisions times the chance of its likeliest reaction that leaves its central atom there. It has a range where a product can fall back or carry that atom off, or where the whole molecule, if it ignored its neighbours, would fill most sites but leaves within a second, as the further step that uses that state up takes a second or no time. Where r²SCAN+rVV10 has a by-product leave within that second, its calculated exit is the further step, and gives no range. By our own criterion the inhibitor stays where a lone molecule takes the layer's form within 100 s at 100 Pa, and then can't return to the gas within a second. A form that loses an H to a metal, or an acidic one to a bare metallic nitride's N or a metal's adsorbed O (whose hop to the metal is assumed), stays instead unless it's over 0.2 eV uphill in free energy, with that H adsorbed or gone as H₂ at 0.1 Pa, and always where we lack the H's energy. The layer is then taken to be complete, unless heat removes one of its molecules, or takes one over the top of a scission on a metal (other than a β hydrogen's), within a second, which may only thin it, and the precursor then has no rate. Nor has it where a form that wouldn't last crosses such a top, or loses one of two fragments other than H, sooner than it returns to the gas. Otherwise, where no form stays the surface is taken to be clean, though a few molecules may still break there, and where only another form does, whose layer wasn't calculated, the precursor has no rate. A layer is full by our own cut-off on what a further molecule gains, and a missing molecule's site is as it was before the inhibitor came. Further bonds, cross-links and reactions of a molecule's leftover ligands are left out, and only a few sorts of loss were searched. A form that has given off a by-product is assumed not to return, though on a hydroxylated oxide it might, by taking a neighbouring OH's proton.", "the_inhibitor's_fate": {"Cu(111)": {"note": "These leave out its decomposition, which has no calculated rate.", "r²SCAN+rVV10": ["stays in another form", "stays unless it decomposes", "stays unless it decomposes"], "rev-vdW-DF2": ["stays but may not fill its layer", "stays but may not fill its layer", "stays only if its by-product can't return"], "optB88-vdW": ["stays but may not fill its layer", "stays only if its by-product can't return", "stays only if its by-product can't return"]}, "Si₃N₄": {"r²SCAN+rVV10": ["reacts too slowly to stay", "reacts too slowly to stay", "reacts too slowly to stay"], "rev-vdW-DF2": ["reacts too slowly to stay", "reacts too slowly to stay", "reacts too slowly to stay"], "optB88-vdW": ["reacts too slowly to stay", "reacts too slowly to stay", "reacts too slowly to stay"], "HSE06-D3(BJ)": ["reacts too slowly to stay", "reacts too slowly to stay", "reacts too slowly to stay"], "ωB97M-V": ["reacts too slowly to stay", "reacts too slowly to stay", "reacts too slowly to stay"]}}, "log10_of_the_precursor's_uptake_on_Cu(111)_over_that_on_Si₃N₄": {"without the inhibitor": {"r²SCAN+rVV10": [0.0, 0.4, "-1.1 to 2.6"], "rev-vdW-DF2": [-2.0, "-3.2 to -0.3", "-4.1 to 0.2"], "optB88-vdW": [-0.5, "-3.7 to -0.7", "-4.7 to -0.3"], "spread": [2.0, 4.1, 3.6]}}, "at_250_C": {"the inhibitor": "By r²SCAN+rVV10, on Cu(111) the inhibitor stays unless it decomposes, and on Si₃N₄ it reacts too slowly to stay. On Cu(111) the layer's form lasts only if the H that it loses is carried off. On Cu(111) H₂O removes a better-held molecule of the layer in very roughly 10^0 s (C₆H₉* + H₂O → hexyne + OH*, +0.7 eV), which may only thin it, as it's crowded. What that leaves can differ from the calculated gap. On Cu(111) no rate is given for the layer's loss by heat.", "without the inhibitor": "By r²SCAN+rVV10, on Cu(111) the precursor is taken up by reacting (Hf(OtBu)₄ → Hf(OtBu)₃* + OtBu*), at about 10^3 s⁻¹. On Si₃N₄ the precursor is taken up by reacting (N–H* + Hf(OtBu)₄ → N–Hf(OtBu)₃* + tBuOH), at about 10^3 s⁻¹. Its calculated uptake is within tenfold on the two by r²SCAN+rVV10, but left undecided between the two by rev-vdW-DF2 and optB88-vdW. It's over 1 s⁻¹ on both by r²SCAN+rVV10 and optB88-vdW."}}, "run_times": {"about": "Measured hours of all the calculations that this pair draws on, most of which other records share. A card is a GPU.", "programs": ["dft", "dft", "PET-MAD-S 1.6.0", "dft-python", "simple-dftd3 1.7"], "r²SCAN+rVV10": {"core_hours": 3317.62}, "rev-vdW-DF2": {"core_hours": 245.17}, "optB88-vdW": {"core_hours": 246.96}, "HSE06-D3(BJ)": {"core_hours": 1.1, "card_hours": 0.08}, "ωB97M-V": {"core_hours": 1.82, "card_hours": 0.2}, "searches, and other runs": {"core_hours": 717.7, "card_hours": 0.19}}}